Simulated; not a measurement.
{"formula": "La2Ni4RhSi3", "space_group": "P-4m2", "property": "relaxed structure and formation energy", "method": {"name": "r²SCAN", "program": "dft", "known_error": "On alloys and other crystals with few anions or none in our tests, it missed measured formation enthalpies by 0.05 eV per atom and volumes by 1.5% on average. Its competing phases and elements may have used any of our builds. Put on one zero, their energies agreed within 0.13 meV per atom in nine of ten, but about one magnetic run in fifty ended in another state."}, "notes": ["A learned potential took the relaxation's first steps, and DFT finished it. No distortion of lower symmetry was looked for, except any that an order of spins or orbitals brings, so the crystal may be unstable against one.", "The hull is built from a list of measured and predicted phases of these elements, in the same method. Most of those were relaxed by a learned potential and then loosely by DFT, which in a few left the potential's cell as it was.", "In our tests the cohesive energies of 22 transition metals missed by 0.4 eV per atom on average, and a compound carries its elements' errors in proportion.", "The states at the Fermi level are averaged over about 0.1 eV.", "A label such as Ni1 counts that element's sites, in the structure's order.", "The formation energy is relative to double hcp La, ferromagnetic fcc Ni, fcc Rh and diamond Si.", "Our list of phases has no other structure of this formula, so none was compared."], "structure": {"cell": {"a": 4.052, "c": 9.88}, "sites": [["La", "2g", 0, 0.5, 0.2522], ["Ni", "1a", 0, 0, 0], ["Ni", "1b", 0.5, 0.5, 0], ["Ni", "2g", 0, 0.5, 0.641], ["Rh", "1c", 0.5, 0.5, 0.5], ["Si", "1d", 0, 0, 0.5], ["Si", "2g", 0, 0.5, 0.8829]], "relaxed_in": "r²SCAN", "before_relaxation": {"source": "a calculated one from the Alexandria database", "space_group": "P-4m2", "cell": {"a": 4.068, "c": 9.948}, "sites": [["La", "2g", 0, 0.5, 0.2515], ["Ni", "1a", 0, 0, 0], ["Ni", "1b", 0.5, 0.5, 0], ["Ni", "2g", 0, 0.5, 0.6437], ["Rh", "1c", 0.5, 0.5, 0.5], ["Si", "1d", 0, 0, 0.5], ["Si", "2g", 0, 0.5, 0.8827]]}}, "values": {"formation_energy_eV_per_atom": -0.653, "energy_above_hull_meV_per_atom": 126, "cohesive_energy_eV_per_atom": 5.24, "band_gap_eV": 0.0, "states_at_fermi_level_per_eV_per_atom": 0.81, "unenhanced_sommerfeld_coefficient_mJ_per_K2_per_mol_of_atoms": 1.92, "density_g_per_cm3": 7.16, "volume_Å3_per_atom": 16.22, "magnetic_order": "none", "dimensions_of_bonding": 3, "is_polar": false, "nearest_neighbours_Å": {"Ni–Si": 2.33, "Ni–Rh": 2.46, "La–Ni": 3.05}, "neighbours": {"La": "8 Ni (4 at 3.05 and 4 at 3.21 Å), 6 Si (4 at 3.16 and 2 at 3.18 Å) and 2 Rh at 3.18 Å [1 more Si at 3.65 Å]", "Ni1 and Ni2": "4 Si at 2.33 Å, 4 Ni at 2.87 Å and 4 La at 3.21 Å", "Ni3": "3 Si (1 at 2.39 and 2 at 2.46 Å), 2 Rh at 2.46 Å and 4 La at 3.05 Å", "Rh": "4 Ni at 2.46 Å, 4 Si at 2.87 Å and 4 La at 3.18 Å [distorted cuboctahedron]", "Si1": "4 Ni at 2.46 Å, 4 Rh at 2.87 Å and 4 La at 3.18 Å [distorted cuboctahedron]", "Si2": "5 Ni (4 at 2.33 and 1 at 2.39 Å) and 4 La at 3.16 Å [1 more La at 3.65 Å]"}, "shortest_distances_of_other_pairs_Å": {"Si–Si": 3.68}, "lowest_mixture_of_other_formulas": [{"formula": "LaNi2Si", "space_group": "R-3m", "share_of_atoms": 0.4, "formation_energy_eV_per_atom": -0.661}, {"formula": "LaNi5Si3", "space_group": "Cmcm", "share_of_atoms": 0.3, "formation_energy_eV_per_atom": -0.698, "structure_is_from": "Alexandria"}, {"formula": "LaNiRhSi2", "space_group": "P4/nmm", "share_of_atoms": 0.167, "formation_energy_eV_per_atom": -0.976, "structure_is_by_analogy": true}, {"formula": "LaRh2Si", "space_group": "Cmcm", "share_of_atoms": 0.133, "formation_energy_eV_per_atom": -1.071, "structure_is_by_analogy": true}], "energy_above_that_mixture_meV_per_atom": 126}, "notes_on_the_results": {"notes": ["No lower state came from starting with parallel or opposed spins. The first, coarse run had moments, which died in the relaxation."]}, "run_times": {"relaxation_and_ground_state": ["The learned potential PET-OMat, first guess at the structure, which DFT may not use (10 atoms): 8 s on 4 vCPUs (AMD EPYC).", "r²SCAN single point, 10 runs: from 13 s (10 atoms, 196 k-points, light settings) to 70 s (20 atoms, 100 k-points, spin-polarised, light settings) on 4 vCPUs (Intel Xeon), summing to 5.4 min.", "r²SCAN single point (20 atoms, 128 k-points, spin-polarised, light settings): 17 s on 16 vCPUs (AMD EPYC).", "r²SCAN relaxation, 3 runs (10 atoms): from 21 s (256 k-points, spin-polarised, 6 steps) to 28 s (576 k-points, 4 steps) on 16 vCPUs, summing to 71 s.", "r²SCAN single point with band energies (10 atoms, 294 k-points, bands at 148 k-points): 8 s on 16 vCPUs (AMD EPYC).", "Together these used 48 vCPU-minutes."]}}